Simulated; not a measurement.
{"material": "amorphous Ge₃₄Te₃₄Se₃₂", "family": "selector and phase-change alloys", "design": {"base": "Te", "second": "Se", "second_percent": 32, "third": "Ge", "third_percent": 34, "fourth": null, "fourth_percent": 0}, "nominal_atomic_percent": {"Ge": 34.0, "Se": 32.0, "Te": 34.0}, "method": "One cell of this glass, which learned potentials quenched from the melt and DFT then relaxed. One cell's values scatter about the glass's. The melts were cooled under a load, which was chosen to bring six trial glasses near their measured densities. So fast a quench leaves more disorder than a real glass has, and the composition may really crystallise or unmix. VASP then calculated the cells in r²SCAN+rVV10 at one k-point, without spin. A cell counts as relaxed if no force is over 0.15 eV/Å. A learned potential proposes how the ions follow a strain or a field, and directions in which it slides are pinned. That can leave one cell's modulus a fifth too high. The moduli are Voigt's averages, an upper bound. Neighbours are counted within 0.4 Å of the sum of their covalent radii but not across four-membered rings, and their means are over the atoms. The mean bond length averages each kind of bond's median. The formation energy is from the elements' crystals and molecules, whose runs had their own cutoff and k-meshes, with no correction. The electrons' responses are plain r²SCAN's. The spectrum is of independent electrons on a finer mesh, with the empty bands raised by HSE06's shift. Tauc's line is fitted where α is 100,000 to 400,000 per cm. The index is at 1550 nm, from that spectrum alone. The index leaves out the defects' absorption, below the Tauc gap or under 0.25 eV in r²SCAN. A nearly gapless cell's index can be a fifth from the others'.", "check_against_measurements": {"summary": "Against measurements on chalcogenide films and glasses, this method's mean error, and its root-mean-square error in a change, were: density 3% low and 4% (32 cases, and 1 with no value); Young's modulus 14% low and 20% (32 cases); index 7% high and 11% (18 cases); dielectric constant κ 4% high and 24% (8 cases, and 2 with no value); Tauc gap 22% low and 29% (27 cases). Over amorphous materials of all sorts, they were 1% high and 2% for 50 bond lengths, and 1% high and 13% for 53 coordination numbers. Between like materials the Tauc gap did no better than predicting no change. There were too few cases to judge dielectric constant κ. No formation energy or thermal conductivity was compared.", "properties": {"density": {"bar": "met", "least_change_taken_as_resolved": "10%"}, "Young's modulus": {"bar": "missed, with an error in a change of 20%, against a bar of 13% and 44% for predicting no change", "least_change_taken_as_resolved": "22%"}, "refractive index": {"bar": "missed, with an error in a change of 11%, against a bar of 3.5% and 22% for predicting no change", "least_change_taken_as_resolved": "13%"}, "mean bond length": {"bar": "missed, with an error in a change of 2.7% among films, against a bar of 2% and 22% for predicting no change", "least_change_taken_as_resolved": "4%"}, "mean coordination number": {"bar": "missed, with an error in a change of 13% (15% among films), against a bar of 10% and 69% for predicting no change", "least_change_taken_as_resolved": "17%"}}, "failed": {"Tauc gap, between like materials": "an error in a change of 29%, against a bar of 9% and 24% for predicting no change"}}, "atoms_in_the_cell": {"Ge": 34, "Se": 32, "Te": 34}, "density_g_per_cm3": 4.992, "youngs_modulus_gpa": 24.156, "mean_coordination": 2.66, "mean_bond_length_angstrom": 2.531, "formation_energy_ev_per_atom": -0.063, "static_dielectric_constant": 19.401, "refractive_index": 3.411, "tauc_gap_ev": 1.064, "bulk_modulus_gpa": 17.829, "shear_modulus_gpa": 9.479, "electronic_dielectric_constant": 10.695, "hse06_gap_between_levels_at_gamma_ev": 1.105, "failures": [], "structure_from_the_learned_potential": {"cubic_cell_side_angstrom": 14.53, "positions_angstrom": {"Ge": [[7.089, 7.027, 1.197], [3.417, 5.655, 8.06], [7.88, 5.962, 5.515], [11.684, 11.998, 5.163], [8.255, 7.954, 12.325], [2.208, 6.545, 3.873], [3.236, 0.41, 3.607], [2.894, 12.285, 10.684], [4.859, 3.99, 5.445], [4.621, 3.105, 12.377], [3.195, 5.233, 11.955], [0.72, 3.592, 9.981], [6.153, 10.405, 2.002], [12.42, 1.43, 10.688], [3.627, 10.484, 8.042], [11.875, 4.779, 9.653], [11.568, 2.294, 14.391], [7.847, 4.032, 13.276], [5.784, 13.11, 13.088], [4.729, 9.782, 12.915], [10.592, 8.294, 9.604], [13.742, 13.125, 12.883], [9.896, 0.242, 2.916], [2.922, 4.027, 1.212], [3.026, 8.691, 9.917], [13.917, 9.209, 3.287], [13.588, 9.826, 11.847], [1.273, 8.539, 6.857], [10.589, 2.876, 6.87], [0.927, 12.597, 5.476], [10.395, 4.287, 3.177], [9.427, 9.457, 6.154], [1.026, 7.009, 0.703], [2.556, 0.576, 14.165]], "Se": [[1.793, 2.802, 13.868], [11.776, 3.502, 11.64], [5.698, 4.759, 7.53], [0.824, 5.342, 11.609], [2.544, 4.523, 5.45], [11.653, 4.383, 1.219], [11.251, 10.304, 10.733], [3.561, 8.617, 6.367], [13.722, 4.268, 8.261], [0.86, 7.913, 9.111], [9.874, 4.59, 8.389], [0.725, 13.712, 0.174], [6.104, 5.182, 3.853], [5.774, 4.168, 14.417], [0.183, 14.243, 7.013], [3.68, 14.311, 12.133], [7.344, 8.547, 5.582], [5.849, 11.202, 11.4], [3.068, 12.656, 4.442], [11.732, 14.333, 12.276], [12.114, 6.871, 10.712], [1.458, 8.966, 1.936], [0.783, 5.153, 2.232], [0.252, 1.354, 10.627], [2.49, 9.275, 12.22], [4.369, 6.692, 10.354], [10.588, 10.143, 4.164], [3.154, 6.248, 14.305], [8.269, 7.828, 9.954], [9.393, 6.398, 3.507], [6.029, 7.729, 13.277], [0.712, 10.89, 7.167]], "Te": [[9.961, 13.968, 5.364], [8.211, 2.352, 5.886], [4.521, 0.417, 1.338], [11.333, 0.755, 8.33], [11.165, 7.819, 7.145], [9.287, 11.416, 7.897], [3.178, 13.896, 8.458], [8.403, 2.457, 3.004], [5.137, 8.216, 2.776], [9.468, 6.048, 13.654], [6.833, 12.282, 3.68], [9.543, 10.038, 13.211], [3.068, 3.161, 9.12], [8.583, 1.892, 9.723], [4.317, 11.43, 0.369], [5.078, 1.362, 5.228], [12.117, 7.963, 1.694], [14.417, 7.061, 5.242], [12.097, 0.403, 1.683], [8.35, 13.209, 1.544], [0.094, 12.338, 10.587], [5.927, 13.67, 8.179], [8.498, 9.436, 1.255], [12.18, 3.527, 4.945], [0.908, 1.516, 3.402], [6.207, 10.986, 7.288], [1.257, 1.991, 6.1], [13.361, 7.188, 13.889], [6.9, 3.987, 10.835], [13.705, 12.419, 3.557], [7.515, 14.011, 10.56], [12.798, 11.121, 14.123], [8.874, 1.847, 14.245], [12.092, 11.581, 7.708]]}}, "structure_relaxed_by_dft": {"cubic_cell_side_angstrom": 14.589, "positions_angstrom": {"Ge": [[7.413, 6.932, 1.489], [3.557, 5.773, 8.02], [7.875, 5.925, 5.617], [11.597, 12.046, 5.209], [8.268, 7.984, 12.396], [2.244, 6.73, 3.796], [3.238, 0.226, 3.598], [2.848, 12.352, 10.26], [4.892, 3.857, 5.438], [4.488, 3.002, 12.527], [3.198, 5.201, 11.998], [0.692, 3.708, 10.012], [6.116, 10.326, 2.033], [12.533, 1.469, 10.657], [3.606, 10.502, 8.325], [11.893, 4.842, 9.703], [11.668, 2.35, 14.438], [7.819, 4.007, 13.325], [5.731, 13.135, 13.211], [4.84, 9.79, 12.893], [10.651, 8.329, 9.702], [13.906, 13.2, 12.814], [9.872, 0.202, 2.931], [3.006, 4.134, 1.242], [3.17, 8.601, 9.925], [14.095, 9.279, 3.513], [13.682, 9.847, 11.811], [1.253, 8.624, 6.879], [10.657, 2.968, 6.895], [0.87, 12.545, 5.454], [10.393, 4.383, 3.121], [9.405, 9.431, 6.295], [1.022, 7.074, 0.687], [2.654, 0.543, 14.17]], "Se": [[2.0, 2.833, 13.879], [11.862, 3.523, 11.658], [5.775, 4.63, 7.511], [0.809, 5.399, 11.703], [2.599, 4.53, 5.389], [11.715, 4.455, 1.204], [11.286, 10.344, 10.831], [3.469, 9.083, 6.269], [13.747, 4.375, 8.294], [0.984, 7.872, 9.133], [9.878, 4.629, 8.461], [0.72, 13.879, 0.102], [6.17, 5.075, 3.88], [5.758, 4.026, 14.508], [0.404, 14.237, 7.097], [3.663, 14.313, 12.154], [7.333, 8.49, 5.757], [6.039, 11.248, 11.523], [3.019, 12.517, 4.385], [11.874, 14.387, 12.231], [12.149, 6.898, 10.833], [1.534, 8.947, 2.081], [0.816, 5.226, 2.231], [0.308, 1.439, 10.659], [2.604, 9.362, 12.147], [4.482, 6.615, 10.38], [10.564, 10.109, 4.27], [3.141, 6.335, 14.323], [8.324, 7.843, 10.016], [9.342, 6.493, 3.501], [6.067, 7.768, 13.333], [0.229, 10.792, 6.958]], "Te": [[9.887, 14.033, 5.396], [8.288, 2.408, 5.923], [4.554, 0.373, 1.352], [11.52, 0.824, 8.249], [11.284, 7.913, 7.24], [9.185, 11.456, 7.965], [2.923, 14.087, 8.159], [8.454, 2.494, 2.995], [5.258, 8.096, 2.894], [9.452, 6.032, 13.713], [6.748, 12.221, 3.731], [9.675, 9.966, 13.33], [3.016, 3.315, 9.055], [8.643, 1.874, 9.853], [4.291, 11.329, 0.351], [5.101, 1.225, 5.196], [12.22, 8.22, 1.89], [14.585, 6.979, 5.32], [12.045, 0.371, 1.619], [8.15, 13.336, 1.613], [0.099, 12.365, 10.465], [5.949, 13.825, 8.338], [8.54, 9.486, 1.326], [12.158, 3.75, 4.925], [0.979, 1.477, 3.415], [6.04, 11.164, 7.508], [1.362, 2.214, 6.042], [13.336, 7.397, 14.077], [6.949, 3.886, 10.87], [13.622, 12.535, 3.61], [7.61, 14.018, 10.633], [13.044, 11.171, 14.094], [8.975, 1.867, 14.3], [11.944, 11.733, 7.802]]}}, "run_times": ["melt and quench on a learned NEP in LAMMPS, and an anneal on PET-MAD-S 1.6, 6 runs (100 atoms): 737 to 797 s each on 4 vCPUs (AMD EPYC, Intel Xeon).", "r²SCAN+rVV10 relaxation in VASP, 6 runs (100 atoms): 441 to 1,027 s each on 16 vCPUs (AMD EPYC, Intel Xeon).", "r²SCAN response to a field in VASP, 4 runs (100 atoms): 1,530 to 5,003 s each on 16 vCPUs (AMD EPYC).", "r²SCAN+rVV10 force constants in VASP, 4 runs (100 atoms): 377 to 826 s each on 16 vCPUs (AMD EPYC, Intel Xeon).", "r²SCAN+rVV10 elastic constants in VASP, 6 runs (100 atoms): 749 to 1,202 s each on 16 vCPUs (AMD EPYC, Intel Xeon).", "HSE06 levels in VASP, 4 runs (100 atoms): 156 to 268 s each on 16 vCPUs (AMD EPYC, Intel Xeon).", "r²SCAN optical spectrum in VASP, 4 runs (100 atoms): 415 to 913 s each on 16 vCPUs (AMD EPYC, Intel Xeon)."]}